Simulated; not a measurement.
{"formula": "Sr3GaAlSi2", "space_group": "Imm2", "property": "plasma frequency and Fermi velocity", "method": {"name": "r²SCAN", "program": "The DFT code and BoltzTraP2 26.3.1", "known_error": "In our tests on 28 metals, its plasma frequencies missed the measured ones by 13% in the median and were mostly too high, most of all in the magnets Fe and FeSn, at 1.7 and 2.6 times the measured."}, "notes": ["BoltzTraP2 interpolated the bands from 477 irreducible k-points. The sums over the Fermi surface are at 300 K, without spin–orbit coupling. The plasma frequency is Drude's, unscreened. All electrons are taken to have one mean free path λ, which isn't calculated. Correlations that make electrons heavier are left out."], "structure": {"cell": {"a": 4.183, "b": 4.819, "c": 19.038}, "sites": [["Sr", "2a", 0, 0, 0], ["Sr", "2a", 0, 0, 0.3678], ["Sr", "2b", 0, 0.5, 0.6805], ["Ga", "2b", 0, 0.5, 0.1174], ["Al", "2b", 0, 0.5, 0.2483], ["Si", "2a", 0, 0, 0.545], ["Si", "2a", 0, 0, 0.8207]], "relaxed_in": "r²SCAN", "starting_structure": "a calculated one from the Open Quantum Materials Database"}, "values": {"plasma_frequency_eV": 2.39, "rms_fermi_velocity_1e5_m_per_s": 4.64, "resistivity_times_mean_free_path_1e-16_ohm_m2": 41.8, "lowest_plasma_frequency_eV": 0.85, "highest_plasma_frequency_eV": 3.1, "resistivity_times_mean_free_path_along_best_axis_1e-16_ohm_m2": 23.9, "resistivity_times_mean_free_path_along_worst_axis_1e-16_ohm_m2": 333}, "ground_state": {"method": "r²SCAN", "program": "dft", "energy_above_hull_meV_per_atom": 0, "magnetic_order": "none"}, "notes_on_the_results": {"notes": ["The plasma frequency is 3.10 eV along a, 2.61 along b and 0.85 along c, with a root mean square of 2.39. On their own k-mesh, these sums have 0.28 states per eV and atom at the Fermi level.", "The resistivity times λ is 23.9 × 10⁻¹⁶ Ω m² along a, 37.0 along b and 333 along c, with a harmonic mean of 41.8."]}, "run_times": {"this_property": ["r²SCAN single point with band energies (7 atoms, 240 k-points, bands at 76 k-points): 27 s on 4 vCPUs (AMD EPYC).", "r²SCAN single point with band energies, 4 runs (7 atoms, 240 k-points): from 14 s (bands at 214 k-points) to 23 s (bands at 477 k-points) on 16 vCPUs (AMD EPYC), summing to 72 s.", "BoltzTraP2, band interpolation and Boltzmann transport, 3 runs (7 atoms, 3 bands): from 2 s (76 irreducible k-points) to 3 s (477 irreducible k-points) on 4 vCPUs (Intel Xeon), summing to 8 s.", "Together these used 22 vCPU-minutes."]}}